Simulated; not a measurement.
{"formula": "Ra4SrH10", "space_group": "R-3m", "property": "electric field gradients and quadrupole couplings", "method": {"name": "r²SCAN", "program": "dft", "known_error": "In our tests on 74 crystals, 83 quadrupole couplings of various elements lay typically 10% from the measured ones, and within 25% four times in five, though small ones can be far off."}, "notes": ["The gradients are for atoms at rest. Vzz is the tensor's principal value of largest size. A coupling is the size of eQVzz/h, for the isotope's tabulated quadrupole moment Q (Stone, IAEA, INDC(NDS)-0833, 2021). A site's number counts its element's sites in the structure's order.", "We haven't compared a gradient at Ra1 and Ra2 with measurement, so the known error doesn't cover it.", "Our tests had no ²H.", "The values leave out spin–orbit coupling.", "The remaining notes are on the crystal's structure and ground state.", "Nearly all the compounds of Ra from which the hull is built are copies of like elements' compounds, so a missing competing phase is likelier than usual.", "The gap in r²SCAN is typically 20 to 30% too narrow, by our tests."], "structure": {"cell": {"a": 4.546, "c": 55.536}, "sites": [["Ra", "6c", 0, 0, 0.2011], ["Ra", "6c", 0, 0, 0.3964], ["Sr", "3a", 0, 0, 0], ["H", "6c", 0, 0, 0.0452], ["H", "6c", 0, 0, 0.15], ["H", "6c", 0, 0, 0.2525], ["H", "6c", 0, 0, 0.346], ["H", "6c", 0, 0, 0.4478]], "relaxed_in": "r²SCAN", "starting_structure": "a guess, made by putting other elements into another crystal's structure, with its cell estimated from like compounds, by learned potentials and a fit to DFT's volumes"}, "values": {"sites": {"Ra1": {"Vzz_1e21_V_per_m2": 0.41, "asymmetry": 0.0}, "Ra2": {"Vzz_1e21_V_per_m2": -3.57, "asymmetry": 0.0}, "Sr": {"Vzz_1e21_V_per_m2": -2.04, "asymmetry": 0.0, "isotope": "87Sr", "quadrupole_coupling_size_MHz": 15.1, "highest_NQR_line_MHz": 2.51}, "H1": {"Vzz_1e21_V_per_m2": 0.06, "asymmetry": 0.0, "Vzz_axis": "along c (towards a neighbouring Sr)", "isotope": "2H", "quadrupole_coupling_size_MHz": 0.0041, "highest_NQR_line_MHz": 0.0031}, "H2": {"Vzz_1e21_V_per_m2": 0.0}, "H3": {"Vzz_1e21_V_per_m2": -0.005, "asymmetry": 0.0, "Vzz_axis": "along c (towards a neighbouring Ra)", "isotope": "2H", "quadrupole_coupling_size_MHz": 0.0003, "highest_NQR_line_MHz": 0.0003}, "H4": {"Vzz_1e21_V_per_m2": 0.0}, "H5": {"Vzz_1e21_V_per_m2": -0.007, "asymmetry": 0.0, "Vzz_axis": "along c (towards a neighbouring Ra)", "isotope": "2H", "quadrupole_coupling_size_MHz": 0.0005, "highest_NQR_line_MHz": 0.0004}}}, "ground_state": {"method": "r²SCAN", "program": "dft", "energy_above_hull_meV_per_atom": 49, "magnetic_order": "none"}, "notes_on_the_results": {"notes": ["At H2 and H4, Vzz is under 0.005 in size, and is counted as zero."]}, "run_times": {"this_property": ["r²SCAN single point with electric field gradients (15 atoms, 128 k-points): 18 s on 4 vCPUs (Intel Xeon)."]}}